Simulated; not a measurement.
{"step": "SiH3CH3* → SiH2CH3* + H*", "covered_by": "PF3*, 7 in the cell, or 4.4 a nm²", "face": "MnP-type RhSi(011)", "about": "Part of a network of reactions for the thermal atomic layer deposition of RhSi on itself. The slab was cut from the crystal at rev-vdW-DF2's lattice (a = 5.570, b = 3.107, c = 6.393 Å), and is 7.0 Å thick, with its lowest 50% of atoms held and Si outermost. In rev-vdW-DF2 it had the lowest surface energy of 38 endings of 9 low-index faces that aren't polar, each in its smallest cell, at chemical potentials midway between those of the film's equilibria with its two neighbouring solids. In rev-vdW-DF2's tests of this slab with Cl, CO and an adatom, a finer k-mesh than the energies' moved an energy of adsorption by up to 0.02 eV (1.2%), and more held layers by 0.05 eV (3.8%), where the percentages are of those energies' mean size. The film is taken to be this form of the crystal, though it may grow in another, or be amorphous.", "method": "Plane-wave PAW DFT in our DFT code. rev-vdW-DF2 made the structures and vibrations, from starts that learned potentials proposed, and r²SCAN+rVV10, optB88-vdW and RPBE are single points on those structures. optB88-vdW is close kin to rev-vdW-DF2, so their agreement shows little. RPBE has no dispersion, so it binds large fragments too weakly, to the slab and to each other. A star marks what is adsorbed. Energies are electronic, with no zero-point energy unless they say so. PET-MAD ran with D3 dispersion. The slab is Rh48Si48, with its lowest 48 atoms held, in a cell of 1.58 nm² by 25 Å, with a dipole correction. Its k-mesh is 2×2 shifted for structures and 2×2 shifted for energies, which are extrapolated from a Gaussian smearing of 0.2 eV. Each energy had a search for lower electronic states. rev-vdW-DF2's also tested for a magnet, and the other methods have spin only where it found one. In a bond or a structure the slab's atoms are marked (s) and the layer's (l), and z is from the slab's highest atom under the layer alone. Atoms count as bonded within 1.22 times the sum of their covalent radii plus 0.1 Å, and hollows of different stacking aren't told apart. Wavenumbers are with the slab held still, so by the reduced mass the stretch of a bond to one of its atoms is too low, by up to about half where that atom is much the lighter. The layer is held still too, so the stretch of a heavy atom's bond to one of its light atoms can be several times too low. The layer's copies are spectators, and whatever the equation names is added to them. Every structure has that same count, which stay whole on the slab but are arranged anew, and its energy is taken against the layer alone, as its own search arranged it, which needn't be the lowest way. What is added can squeeze the spectators into the rest of a small cell, which can cost more than on a wide face at this coverage. Only a metal atom that is added, bare or in a complex, may bond to spectators, and not if one of its ligands is their like. Any other bond to one counts as another species, and so as another step. Whether such a layer would form, or last at a process's temperature, isn't tested here. Each reactant and product is at its lowest found, in a cell of its own with the whole layer. But SiH3CH3* was sought by landing the free molecule, so a lower form may lie behind a barrier. A path may pass through such a form, and the values still count from the given one.", "the_layer_alone_in_rev-vdW-DF2": {"copies_by_their_bonds": {"P to 1 Rh": 7}}, "search": "The learned potential PET-MAD began 18 scans and 40 guesses with the bonds half made, tried tops in 64 further arrangements of the spectators, and refined the lowest. DFT tried 3 of its lowest paths, and a lower one may exist. Moves between sites, of the spectators too, are taken to be faster than the step.", "known_errors": ["Against 15 barriers of small molecules on Ru, Rh, Ir and NiAl, derived from measurements (three are those of functionals that match molecular beams, one of them RPBE), the mean absolute error was 0.41 eV (46% of the mean size) in rev-vdW-DF2, 0.50 (55%) in r²SCAN+rVV10, 0.35 (39%) in optB88-vdW and 0.16 (18%) in RPBE. On average rev-vdW-DF2 put the 7 from the gas 0.56 eV (77%) too low, the 5 splittings on the surface 0.29 eV (31%) too low and the 3 recombinations 0.28 eV (22%) too high. In rev-vdW-DF2, 29 differences between them of over 0.2 eV (0.87 on average) were 58% off, and 86% had the right sign. So rev-vdW-DF2 missed our pass mark (0.2 eV and 25%, with differences under 50% off and 85% right in sign). RPBE met it. Trends between faces are barely tested. No measured case had a halogen, a precursor or a large ligand, or was on Mo or a silicide.", "That check is of clean faces. Among spectators only two values were checked, water's binding among O on Ru and CO's barrier to burning among O on Rh (with 0.44 of a layer, against the measured 0.5), and the mean absolute error was 0.18 eV (20% of the mean size) in rev-vdW-DF2, 0.33 (37%) in r²SCAN+rVV10, 0.18 (21%) in optB88-vdW and 0.27 (30%) in RPBE. These are too few for a pass.", "A lower arrangement may exist. A fragment that is no step's reactant has seldom had such a start.", "Of 161 random states and tops on covered faces, a search twice as long from another seed found one lower by over 0.1 eV for 29 (18%), by 1.12 eV at most, and only a higher one for 25. It found one for 1 of the 2 that had none.", "In 14 random cases with no spin in the narrower cells, VASP's r²SCAN+rVV10 gave the saddles' heights over their two ends within 0.008 eV of this program's on average (1.0% of their mean size), and 0.04 eV at worst."], "outcome": "The top is a saddle that was converged on DFT's forces, with a negative curvature along its mode. DFT relaxations from its two sides gave the structures before and after it. Those could stop at 0.05 eV/Å, so either may be a shelf and no true minimum.", "top_above_the_reactants_eV": {"covered": {"rev-vdW-DF2": 0.1, "r²SCAN+rVV10": -0.05, "optB88-vdW": 0.24, "RPBE": 0.76, "range": "0.81 eV, 282% of their mean size (0.29 eV without RPBE)"}, "clean": {"rev-vdW-DF2": 0.05, "r²SCAN+rVV10": 0.08, "optB88-vdW": 0.02, "RPBE": 0.03}}, "top_above_the_free_molecule_eV": {"covered": {"rev-vdW-DF2": -0.2, "r²SCAN+rVV10": -0.38, "optB88-vdW": -0.19, "RPBE": 0.92, "range": "1.30 eV, 308% of their mean size (0.19 eV without RPBE)", "signs": "differ, but only by RPBE's"}, "clean": {"rev-vdW-DF2": -0.44, "r²SCAN+rVV10": -0.51, "optB88-vdW": -0.44, "RPBE": 0.2}}, "top_above_the_products_eV": {"covered": {"rev-vdW-DF2": 0.56, "r²SCAN+rVV10": 0.75, "optB88-vdW": 0.56, "RPBE": 0.31, "range": "0.44 eV, 81% of their mean size (0.19 eV without RPBE)"}, "clean": {"rev-vdW-DF2": 1.11, "r²SCAN+rVV10": 1.26, "optB88-vdW": 1.04, "RPBE": 0.98}}, "reaction_energy_eV": {"covered": {"rev-vdW-DF2": -0.45, "r²SCAN+rVV10": -0.8, "optB88-vdW": -0.32, "RPBE": 0.45, "range": "1.25 eV, 248% of their mean size (0.48 eV without RPBE)", "signs": "differ, but only by RPBE's"}, "clean": {"rev-vdW-DF2": -1.06, "r²SCAN+rVV10": -1.18, "optB88-vdW": -1.02, "RPBE": -0.95}}, "rise_of_the_top_from_the_clean_face_eV": {"rev-vdW-DF2": 0.25, "r²SCAN+rVV10": 0.13, "optB88-vdW": 0.26, "RPBE": 0.72, "range": "0.59 eV, 174% of their mean size (0.13 eV without RPBE)", "signs": "agree"}, "rates": {"about": "By transition-state theory, at kT/h over the highest in free energy of the top and the two sides, with no tunnelling, diffusion or count of equivalent paths. Where two fragments meet, a constant is per site, and is to be multiplied by both coverages. The adsorbate's atoms vibrate harmonically on a rigid slab, with imaginary modes and those under 50 cm⁻¹ raised to that, which understates the entropy of what is loosely bound. They leave out the layer's own vibrations and the entropy of its arrangements.", "°C": [200, 300, 400], "forward": {"rev-vdW-DF2_zero_point_change_to_the_top_eV": -0.02, "rev-vdW-DF2_prefactor_over_the_top_at_300_°C_per_s": "6.0e+10", "log10_rate_constant_per_s": {"rev-vdW-DF2": [10.0, 10.1, 10.2], "r²SCAN+rVV10": [11.6, 11.5, 11.3], "optB88-vdW": [8.5, 8.8, 9.1], "RPBE": [3.0, 4.3, 5.3], "range": [8.6, 7.2, 6.0], "range_without_RPBE": [3.1, 2.7, 2.2]}}, "backward": {"rev-vdW-DF2_zero_point_change_to_the_top_eV": -0.04, "rev-vdW-DF2_prefactor_over_the_top_at_300_°C_per_s": "8.6e+12", "log10_rate_constant_per_s": {"rev-vdW-DF2": [7.4, 8.4, 9.1], "r²SCAN+rVV10": [5.4, 6.7, 7.7], "optB88-vdW": [7.3, 8.3, 9.1], "RPBE": [10.1, 10.6, 11.0], "range": [4.7, 3.9, 3.3], "range_without_RPBE": [2.0, 1.7, 1.4]}}, "from_the_gas": {"about": "Of an ideal gas that is trapped at every collision, and then either leaves or takes this step, on 15 sites a nm². It assumes a free way to where the path begins, which may be a ready hole in the layer, so the real chance may be orders of magnitude lower.", "collisions_per_site_and_s_at_10_Pa": [12000.0, 11000.0, 10000.0], "log10_chance_per_collision_if_the_way_in_is_free": {"rev-vdW-DF2": [-2.5, -2.8, -2.9], "r²SCAN+rVV10": [-0.7, -1.2, -1.6], "optB88-vdW": [-2.7, -2.9, -3.0], "RPBE": [-14.4, -12.6, -11.3], "range": [13.7, 11.4, 9.7], "range_without_RPBE": [2.0, 1.7, 1.4]}}}, "in_rev-vdW-DF2": {"apart": {"SiH3CH3*": "it lies clear of the slab", "SiH2CH3*": "Si to 1 Rh and 1 Si; H to 1 Si", "H*": "H to 1 Si"}, "along_the_path": {"before": {"eV_against_the_top_on_the_structures_mesh": -0.09, "parting_Si5–H6_Å": 1.55, "bonded": "H to 1 Rh"}, "top": {"eV_against_the_top_on_the_structures_mesh": 0.0, "parting_Si5–H6_Å": 1.7, "bonded": "Si to 1 Rh and 1 Si; H to 1 Rh"}, "after": {"eV_against_the_top_on_the_structures_mesh": -0.26, "parting_Si5–H6_Å": 2.52, "bonded": "Si to 1 Rh and 1 Si; H to 2 Rh; H to 1 Si"}}, "at_the_top": {"bonds_to_the_slab_Å": {"Si5–Rh(s)": [2.55], "Si5–Si(s)": [2.82], "H6–Rh(s)": [1.71]}, "own_bonds_Å": {"C1–H2": 1.09, "C1–H3": 1.1, "C1–H4": 1.1, "C1–Si5": 1.88, "Si5–H6": 1.7, "Si5–H7": 1.55, "Si5–H8": 1.49}, "bader_charge_e": 0.17, "bader_charges_e": {"C1": -0.72, "H2": 0.05, "H3": 0.03, "H4": 0.05, "Si5": 2.44, "H6": -0.42, "H7": -0.64, "H8": -0.63}, "work_function_eV": {"the_layer_alone": 5.37, "with_it": 5.05}, "wavenumbers_cm-1": "55i 93 114 164 196 229 423 486 672 680 708 815 872 944 1045 1234 1401 1408 1582 1810 2139 2954 3037 3074", "to_the_nearest_spectators_Å": ["H2–F(l) 2.34", "H7–F(l) 2.42", "H8–F(l) 2.46"], "structure_Å": "C1 0.00 0.00 3.72; H2 -0.67 -0.86 3.82; H3 -0.18 0.68 4.57; H4 1.04 -0.35 3.76; Si5 -0.36 0.98 2.16; H6 0.65 0.16 1.07; H7 -1.91 0.96 2.03; H8 -0.04 2.41 2.45; Rh(s) 0.06 0.90 -0.35; Si(s) -2.24 0.70 0.09; F(l) -1.42 -2.60 2.44; F(l) -3.58 -0.45 3.06; F(l) -1.77 4.14 2.54"}}, "notes": ["SiH3CH3* is bound differently on the clean face (Si to 1 Rh; H to 1 Rh), so the two faces' values are of unlike states.", "The two faces' tops are bound in unlike ways, so their difference includes a change of path.", "Where a top lies below the reactants or the products, the barrier is only the rise to the higher of those.", "In RPBE the reactant lies above the free molecule at this structure, so barriers and rates from that state mean little there."], "doubts": ["The barrier to getting through the layer from the gas has no estimate here, and may be what limits this step."], "run_times": ["a search for a fragment's layers with the learned potential PET-MAD (144 atoms): 4,945 s on 16 vCPUs (AMD EPYC).", "anneals by molecular dynamics, and relaxations with a learned potential, and not DFT (124 atoms): 67 s on one shared H100.", "relaxations with a learned potential, and not DFT (124 atoms): 1 s on one shared H100.", "rev-vdW-DF2 relaxation of a slab in our DFT code, 5 runs (124 atoms): 134 to 338 s each on 16 vCPUs (AMD EPYC, Intel Xeon).", "rev-vdW-DF2 single point on a slab in our DFT code, with a search for lower electronic states, 3 runs (124 to 132 atoms): 97 to 801 s each on 16 vCPUs (AMD EPYC, Intel Xeon).", "a search for a fragment's poses with the learned potential PET-MAD (104 atoms): 218 s on 16 vCPUs (AMD EPYC).", "a search for a step's saddles with the learned potential PET-MAD, 2 runs (104 to 132 atoms): 1,896 to 1,983 s each on 16 vCPUs (Intel Xeon).", "a search for a fragment's poses among spectators with the learned potential PET-MAD (132 atoms): 689 s on 16 vCPUs (AMD EPYC).", "rev-vdW-DF2 search for a saddle and its ends in our DFT code, with the learned potential PET-MAD choosing the steps (132 atoms): 4,619 s on 16 vCPUs (Intel Xeon).", "r²SCAN+rVV10 single point on a slab in our DFT code, with a search for lower electronic states, 2 runs (124 to 132 atoms): 180 to 284 s each on 16 vCPUs (AMD EPYC, Intel Xeon).", "optB88-vdW single point on a slab in our DFT code, with a search for lower electronic states, 2 runs (124 to 132 atoms): 60 to 69 s each on 16 vCPUs (AMD EPYC, Intel Xeon).", "RPBE single point on a slab in our DFT code, with a search for lower electronic states, 2 runs (124 to 132 atoms): 39 to 53 s each on 16 vCPUs (AMD EPYC, Intel Xeon).", "rev-vdW-DF2 force constants of an adsorbate by finite differences in our DFT code, 2 runs (132 atoms): 753 to 951 s each on 16 vCPUs (Intel Xeon)."]}